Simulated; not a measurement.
{"formula": "Yb3Si5", "space_group": "P-62m", "property": "relaxed structure and formation energy", "method": {"name": "r²SCAN", "program": "our DFT code", "known_error": "On alloys and other crystals with few anions or none in our tests, it missed measured formation enthalpies by 0.05 eV per atom and volumes by 1.5% on average."}, "notes": ["A learned potential took the relaxation's first steps, and DFT finished it. No distortion of lower symmetry was looked for, except any that an order of spins or orbitals brings, so the crystal may be unstable against one.", "The hull is built from a list of measured and predicted phases of these elements, in the same method. Most of those were relaxed by a learned potential and then loosely by DFT, which in a few left the potential's cell as it was.", "The states at the Fermi level are averaged over about 0.1 eV.", "A label such as Si1 counts that element's sites, in the structure's order.", "The formation energy is relative to fcc Yb and diamond Si.", "r²SCAN binds trivalent Yb too weakly, by about 0.6 eV for each Yb atom beyond its usual error, and divalent YbCl₂ by 0.4, in our tests against measurement. It also puts Yb's filled 4f levels too high, which narrows the gap of a compound of divalent Yb or closes it."], "values": {"formation_energy_eV_per_atom": -0.593, "energy_above_hull_meV_per_atom": 10, "cohesive_energy_eV_per_atom": 4.27, "band_gap_eV": 0.0, "states_at_fermi_level_per_eV_per_atom": 0.86, "unenhanced_sommerfeld_coefficient_mJ_per_K2_per_mol_of_atoms": 2.02, "density_g_per_cm3": 6.93, "volume_Å3_per_atom": 19.77, "magnetic_order": "none", "formation_energy_with_spin_orbit_eV_per_atom": -0.617, "band_gap_with_spin_orbit_eV": 0.0, "states_at_fermi_level_with_spin_orbit_per_eV_per_atom": null, "dimensions_of_bonding": 3, "is_polar": false, "nearest_neighbours_Å": {"Si–Si": 2.38, "Yb–Si": 2.98}, "neighbours": {"Yb": "10 Si (4 at 2.98, 4 at 2.99 and 2 at 3.15 Å)", "Si1": "3 Si at 2.38 Å and 6 Yb at 2.98 Å", "Si2": "2 Si at 2.38 Å (108° apart) and 6 Yb (4 at 2.99 and 2 at 3.15 Å)"}, "shortest_distances_of_other_pairs_Å": {"Yb–Yb": 3.74}, "lowest_mixture_of_other_formulas": [{"formula": "YbSi2", "space_group": "I4_1/amd", "share_of_atoms": 0.562, "formation_energy_eV_per_atom": -0.557, "structure_is_from": "the Materials Project"}, {"formula": "Yb3Si4", "space_group": "Immm", "share_of_atoms": 0.438, "formation_energy_eV_per_atom": -0.662, "structure_is_by_analogy": true}], "energy_above_that_mixture_meV_per_atom": 10}, "measured": ["Measured: formation enthalpy -330 kJ/mol (298 K, Knudsen effusion mass spectrometry and weight loss)."], "structure": {"cell": {"a": 6.658, "c": 4.12}, "sites": [["Yb", "3f", 0.3525, 0, 0], ["Si", "2d", "1/3", "2/3", 0.5], ["Si", "3g", 0.7112, 0, 0.5]], "relaxed_in": "r²SCAN", "before_relaxation": {"source": "a calculated one from the Materials Project", "space_group": "P-62m", "cell": {"a": 6.909, "c": 4.239}, "sites": [["Yb", "3f", 0.3359, 0, 0], ["Si", "2d", "1/3", "2/3", 0.5], ["Si", "3g", 0.6823, 0, 0.5]]}}, "notes_on_the_results": {"notes": ["The values with spin–orbit coupling rest on a further run, with no atom moved. All the others leave it out. In our tests on six compounds, our DFT code and VASP differed by 0.01 eV per atom on average in the coupling's effect on the formation energy. The states vary steeply with energy near the Fermi level, so their average can be far from the density at that level itself.", "Another structure of this formula, one built by analogy with a form of Yb₃Sn₅, in space group Cmcm, lies 1 meV per atom below the crystal, which counts as a tie, and its volume is about 4% smaller.", "The relaxed crystal is itself among the listed phases, one from the Materials Project, and the Materials Project or the COD lists a sample in its space group.", "No lower state came from starting with parallel or opposed spins."]}, "run_times": {"relaxation_and_ground_state": ["Our DFT code, r²SCAN single point, 11 runs: from 14 s (8 atoms, 243 k-points, light settings) to 5.3 min (8 atoms, 243 k-points, spin-polarised, light settings) on 4 vCPUs (AMD EPYC), summing to 15 min.", "Our DFT code, r²SCAN single point, 3 runs (16 atoms, spin-polarised, light settings): from 98 s (180 k-points) to 3.7 min (162 k-points) on 16 vCPUs (AMD EPYC), summing to 7.2 min.", "Our DFT code, r²SCAN relaxation (8 atoms, 324 k-points, 8 steps): 1.9 min on 4 vCPUs (AMD EPYC).", "Our DFT code, r²SCAN single point with band energies (8 atoms, 360 k-points, bands at 134 k-points): 47 s on 4 vCPUs (AMD EPYC).", "Our DFT code, r²SCAN single point with density of states (8 atoms, 175 k-points, 1,400-point k-mesh for the density of states): 23 s on 4 vCPUs (AMD EPYC).", "Our DFT code, r²SCAN+SOC single point with density of states (8 atoms, 175 k-points, 1,400-point k-mesh for the density of states): 47 s on 16 vCPUs (AMD EPYC).", "Together these used 3.3 vCPU-hours."]}}